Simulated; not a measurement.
{"formula": "C8H16N6S2", "space_group": "C2/c", "property": "effective masses", "method": {"name": "r²SCAN+rVV10 without spin–orbit coupling or phonons, as the bare bands' conductivity masses, averaged over each edge's carriers at 300 K", "program": "The DFT code and BoltzTraP2 26.3.1"}, "notes": ["A carrier's mass is the harmonic mean over directions.", "The distance to the next band is the least at one k-point, among the states within 0.1 eV of the edge.", "A density-of-states mass gives the effective density of states at 300 K, and can lie under the conductivity mass where a band isn't parabolic.", "Values are capped at 50 mₑ. A heavier mass is only rough, and the interpolation's noise can make it far too light.", "Coordinates of k are in the reciprocal axes of the conventional cell."], "caution": "Some of these results are doubtful; see the notes after them.", "structure": {"cell": {"a": 9.641, "b": 7.222, "c": 17.395, "beta": 105.54}, "sites": [["C", "4e", 0, 0.1846, 0.25], ["C", "4e", 0, 0.7179, 0.25], ["C", "8f", 0.026, 0.4373, 0.4714], ["C", "8f", 0.1202, 0.0491, 0.8405], ["C", "8f", 0.1365, 0.0506, 0.7067], ["H", "8f", 0.0058, 0.3698, 0.6996], ["H", "8f", 0.0334, 0.2063, 0.098], ["H", "8f", 0.0959, 0.2718, 0.2678], ["H", "8f", 0.1146, 0.1358, 0.8911], ["H", "8f", 0.1457, 0.275, 0.0356], ["H", "8f", 0.1418, 0.138, 0.6562], ["H", "8f", 0.2155, 0.0394, 0.3583], ["H", "8f", 0.2317, 0.0382, 0.2228], ["N", "8f", 0.0085, 0.0699, 0.1814], ["N", "8f", 0.0555, 0.2924, 0.0547], ["N", "8f", 0.1312, 0.1686, 0.7743], ["S", "8f", 0.1767, 0.4838, 0.4447]], "relaxed_in": "r²SCAN+rVV10", "starting_structure": "a measured one from the Crystallography Open Database"}, "values": {"electron_mass_mₑ": 2.4, "electron_masses_by_direction_mₑ": {"along a": 1.3, "along b": 2.0, "normal to the ab plane": "over 50"}, "electron_density_of_states_mass_mₑ": 4.0, "effective_density_of_conduction_states_at_300_K_per_cm3": 2e+20, "conduction_bottom_at": "zone-boundary point k = (0.5, 0.5, 0)", "distance_to_the_next_conduction_band_eV": 0.32, "hole_mass_mₑ": 3.3, "hole_masses_by_direction_mₑ": {"at 18° from a": 2.1, "along b": 4.2, "at 18° from the normal to the ab plane": 5.1}, "hole_density_of_states_mass_mₑ": 3.0, "effective_density_of_valence_states_at_300_K_per_cm3": 1.3e+20, "valence_top_at": "zone-boundary point k = (1, 0, 0)", "distance_to_the_next_valence_band_eV": 0.0}, "ground_state": {"method": "r²SCAN+rVV10", "program": "dft", "energy_above_hull_meV_per_atom": 187, "magnetic_order": "none"}, "notes_on_the_results": {"notes": ["Electrons, whose edge lies at the zone-boundary point k = (0.5, 0.5, 0): 1.32 mₑ along a, 1.98 along b and over 23000 normal to the ab plane, with a harmonic mean of 2.37. Their density-of-states mass, with all bands and valleys, is 3.97 mₑ. At the edge's own wavevector, the next band lies 0.52 eV higher. Among the states within 0.1 eV of the edge, that vertical distance falls to about 0.32 eV.", "The remaining notes are on the crystal's structure and ground state.", "In our tests on crystals of molecules, so narrow a gap in r²SCAN+rVV10 was typically 25 to 40% narrower than HSE06's, which may itself be too narrow."], "on_the_method": {"known_error": "We have no test on crystals of molecules or on bands as narrow as its holes', whose masses depend strongly on the functional, and whose real carriers often hop as small polarons."}}, "run_times": {"this_property": ["r²SCAN+rVV10 single point with band energies, 6 runs (64 atoms, 15 k-points): from 8 s (bands at 1 k-point) to 1.8 min (bands at 320 k-points) on 16 vCPUs (Intel Xeon), summing to 5.5 min.", "BoltzTraP2, band interpolation and Boltzmann transport (64 atoms, 8 bands, 481 irreducible k-points): 7 s on 4 vCPUs (Intel Xeon).", "Together these used 88 vCPU-minutes."]}}